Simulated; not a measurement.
{"fragment": "CH3O", "formula": "CH3O", "covered_by": "O*, 12 in the cell, or 11.9 a nm²", "face": "Rh(111)", "about": "Part of a network of reactions for the thermal atomic layer deposition of Rh on itself. The slab was cut from the crystal at rev-vdW-DF2's lattice (a = 3.811 Å), and is 6.6 Å thick, with its lowest 50% of atoms held. In rev-vdW-DF2's tests of this slab with Cl, CO and an adatom, a finer k-mesh than the energies' moved an energy of adsorption by up to 0.01 eV (0.6%), a wider cell (where the site was the same) by 0.04 eV (2.1%), and more held layers by 0.06 eV (3.0%), where the percentages are of those energies' mean size. The clean slab has no moment in rev-vdW-DF2, but r²SCAN+rVV10 has a magnetic state that is 3 meV an atom lower, which isn't used.", "method": "Plane-wave PAW DFT in our DFT code. rev-vdW-DF2 made the structures and vibrations, from starts that learned potentials proposed, and r²SCAN+rVV10, optB88-vdW and RPBE are single points on those structures. optB88-vdW is close kin to rev-vdW-DF2, so their agreement shows little. RPBE has no dispersion, so it binds large fragments too weakly, to the slab and to each other. A star marks what is adsorbed. Energies are electronic, with no zero-point energy unless they say so. PET-MAD ran with D3 dispersion. The slab is Rh64, with its lowest 32 atoms held, in a cell of 1.01 nm² by 22.5 Å, with a dipole correction. Its k-mesh is 2×2 shifted for structures and 3×3 shifted for energies, which are extrapolated from a Gaussian smearing of 0.2 eV. Each energy had a search for lower electronic states. rev-vdW-DF2's also tested for a magnet, and the other methods have spin only where it found one. In a bond or a structure the slab's atoms are marked (s) and the layer's (l), and z is from the slab's highest atom under the layer alone. Atoms count as bonded within 1.22 times the sum of their covalent radii plus 0.1 Å, and hollows of different stacking aren't told apart. Wavenumbers are with the slab held still, so by the reduced mass the stretch of a bond to one of its atoms is too low, by up to about half where that atom is much the lighter. The layer is held still too, so the stretch of a heavy atom's bond to one of its light atoms can be several times too low. The layer's copies are spectators, and whatever the equation names is added to them. Every structure has that same count, which stay whole on the slab but are arranged anew, and its energy is taken against the layer alone, as its own search arranged it, which needn't be the lowest way. What is added can squeeze the spectators into the rest of a small cell, which can cost more than on a wide face at this coverage. Only a metal atom that is added, bare or in a complex, may bond to spectators, and not if one of its ligands is their like. Any other bond to one counts as another species, and so as another step. Whether such a layer would form, or last at a process's temperature, isn't tested here.", "the_layer_alone_in_rev-vdW-DF2": {"copies_by_their_bonds": {"O to 3 Rh": 12}}, "known_errors": ["Against 9 binding energies of H, O and small molecules on Ru, Rh and Ir, derived from measurements, the mean absolute error was 0.33 eV (29% of the mean size) in rev-vdW-DF2, 0.49 (43%) in r²SCAN+rVV10, 0.33 (29%) in optB88-vdW and 0.29 (25%) in RPBE. In rev-vdW-DF2, all of them were too strong. RPBE's error is mostly that of NH₃ and two alkanes, which it binds too weakly or not at all. In rev-vdW-DF2, 7 differences between them of over 0.2 eV (0.61 on average) were 25% off, and 100% had the right sign. So rev-vdW-DF2 missed our pass mark (0.2 eV and 25%, with differences under 50% off and 85% right in sign). Trends between faces are barely tested. No measured case had a halogen, a precursor or a large ligand, or was on Mo or a compound.", "That check is of clean faces. Among spectators only two values were checked, water's binding among O on Ru and CO's barrier to burning among O on Rh (with 0.44 of a layer, against the measured 0.5), and the mean absolute error was 0.18 eV (20% of the mean size) in rev-vdW-DF2, 0.33 (37%) in r²SCAN+rVV10, 0.18 (21%) in optB88-vdW and 0.27 (30%) in RPBE. These are too few for a pass.", "A lower arrangement may exist. A fragment that is no step's reactant has seldom had such a start.", "Of 161 random states and tops on covered faces, a search twice as long from another seed found one lower by over 0.1 eV for 29 (18%), by 1.12 eV at most, and only a higher one for 25. It found one for 1 of the 2 that had none.", "In 14 random cases with no spin in the narrower cells, VASP's r²SCAN+rVV10 gave the saddles' heights over their two ends within 0.008 eV of this program's on average (1.0% of their mean size), and 0.04 eV at worst."], "search": "The learned potential PET-MAD relaxed 72 starts, and then 32 changes to the lowest. Some were set aside, as it bonded to a spectator (12 starts); it broke up (4 starts). Another learned potential relaxed the lowest again. DFT relaxed 5 of the proposed structures.", "reaction": "CH4(g) + H2O(g) → CH3O* + 1.5 H2(g)", "its_energy_eV": {"covered": {"rev-vdW-DF2": 1.65, "r²SCAN+rVV10": 1.62, "optB88-vdW": 1.54, "RPBE": 2.51, "range": "0.97 eV, 53% of their mean size (0.11 eV without RPBE)", "signs": "agree"}, "clean": {"rev-vdW-DF2": 0.84, "r²SCAN+rVV10": 0.79, "optB88-vdW": 0.76, "RPBE": 1.68}}, "rise_from_the_clean_face_eV": {"rev-vdW-DF2": 0.82, "r²SCAN+rVV10": 0.82, "optB88-vdW": 0.78, "RPBE": 0.83, "range": "0.05 eV, 6% of their mean size (0.04 eV without RPBE)", "signs": "agree"}, "in_rev-vdW-DF2": {"bonded": "O to 2 Rh", "bonded_on_the_clean_face": "O to 3 Rh", "bonds_to_the_slab_Å": {"O5–Rh(s)": [2.08, 2.08]}, "own_bonds_Å": {"C1–H2": 1.1, "C1–H3": 1.1, "C1–H4": 1.1, "C1–O5": 1.43}, "bader_charge_e": -0.27, "bader_charges_e": {"C1": 0.45, "H2": 0.06, "H3": 0.06, "H4": 0.06, "O5": -0.89}, "work_function_eV": {"the_layer_alone": 6.73, "with_it": 6.02}, "wavenumbers_cm-1": "48 127 130 267 347 363 948 1101 1111 1383 1410 1415 2928 3008 3021", "to_the_nearest_spectators_Å": ["H2–O(l) 2.52", "H2–O(l) 2.59", "O5–O(l) 2.82"], "structure_Å": "C1 0.00 0.00 2.77; H2 -0.07 -1.08 2.60; H3 -0.86 0.34 3.36; H4 0.94 0.24 3.30; O5 0.00 0.76 1.55; Rh(s) -1.26 0.47 -0.07; Rh(s) 1.26 0.47 -0.08; O(l) -1.31 -2.70 1.11; O(l) 1.32 -2.69 1.12; O(l) 2.58 -0.30 1.14"}, "run_times": ["a search for a fragment's layers with the learned potential PET-MAD (84 atoms): 712 s on 16 vCPUs (AMD EPYC).", "anneals by molecular dynamics, and relaxations with a learned potential, and not DFT (76 atoms): 110 s on one shared H100.", "relaxations with a learned potential, and not DFT, 2 runs (76 to 81 atoms): 1 s each on one shared H100.", "rev-vdW-DF2 relaxation of a slab in our DFT code, 9 runs (76 to 81 atoms): 27 to 169 s each on 16 vCPUs (AMD EPYC, Intel Xeon).", "rev-vdW-DF2 single point on a slab in our DFT code, with a search for lower electronic states, 3 runs (76 to 81 atoms): 16 to 397 s each on 16 vCPUs (AMD EPYC, Intel Xeon).", "a search for a fragment's poses with the learned potential PET-MAD (69 atoms): 113 s on 16 vCPUs (AMD EPYC).", "a search for a fragment's poses among spectators with the learned potential PET-MAD (81 atoms): 251 s on 16 vCPUs (AMD EPYC).", "r²SCAN+rVV10 single point on a slab in our DFT code, with a search for lower electronic states, 2 runs (76 to 81 atoms): 114 to 175 s each on 16 vCPUs (AMD EPYC).", "optB88-vdW single point on a slab in our DFT code, with a search for lower electronic states, 2 runs (76 to 81 atoms): 37 to 58 s each on 16 vCPUs (AMD EPYC).", "RPBE single point on a slab in our DFT code, with a search for lower electronic states, 2 runs (76 to 81 atoms): 30 to 55 s each on 16 vCPUs (AMD EPYC).", "rev-vdW-DF2 force constants of an adsorbate by finite differences in our DFT code (81 atoms): 1,622 s on 16 vCPUs (Intel Xeon)."]}